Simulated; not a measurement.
{"formula": "Cs2SeO3", "space_group": "P-3m1", "property": "spin–orbit splittings at the band edges", "method": {"name": "r²SCAN with spin–orbit coupling", "program": "dft", "known_error": "In our tests on 11 semiconductors with no atom heavier than tellurium, r²SCAN's split-off energies were typically 5% under the measured ones (in Carrier and Wei, arXiv:cond-mat/0403409), while its gaps are usually too narrow, and its spin splittings have had only one test against measurement (Sakano et al., arXiv:1205.3005)."}, "notes": ["The bands, and so the gap, were made self-consistent with spin–orbit coupling, with no atom moved.", "The crystal has an inversion, which with time reversal keeps every level twofold, so no band's spins are split.", "The remaining notes are on the crystal's structure and ground state.", "The gap in r²SCAN is typically 20 to 30% too narrow, by our tests."], "structure": {"cell": {"a": 6.631, "c": 7.916}, "sites": [["Cs", "1a", 0, 0, 0], ["Cs", "1b", 0, 0, 0.5], ["Cs", "2d", "1/3", "2/3", 0.1534], ["Se", "2d", "1/3", "2/3", 0.6804], ["O", "6i", 0.1996, 0.8004, 0.7715]], "relaxed_in": "r²SCAN", "starting_structure": "a calculated one from the Open Quantum Materials Database"}, "values": {"r²SCAN_gap_without_the_coupling_eV": 4.63, "r²SCAN_gap_with_the_coupling_eV": 4.63, "valence_top_at": "L", "conduction_bottom_at": "K", "valence_spin_splitting_meV": 0, "valence_spin_splitting_coefficient_α_eV_Å": 0, "conduction_spin_splitting_meV": 0, "conduction_spin_splitting_coefficient_α_eV_Å": 0}, "ground_state": {"method": "r²SCAN", "program": "dft", "energy_above_hull_meV_per_atom": 0, "magnetic_order": "none"}, "notes_on_the_results": {"notes": ["Without the coupling, neither edge is a threefold level that lies clear of the other bands, so no split-off energy is given.", "The remaining notes are on the crystal's structure and ground state.", "The crystal's relaxation began in space group P-3 with 12 atoms in the primitive cell, and ended within 0.03 Å of the higher symmetry of space group P-3m1."]}, "run_times": {"this_property": ["r²SCAN+SOC single point with band energies (12 atoms, 36 k-points, with a search for the band edges over many further k-points): 6 s on 16 vCPUs (AMD EPYC)."]}}